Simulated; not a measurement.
{"formula": "NiSeO4", "space_group": "Pmn2_1", "property": "Bader charges", "method": {"name": "r²SCAN+U (U = 2.4 eV on Ni), with Bader's analysis of the density", "program": "our DFT code", "known_error": "In our tests on over 100 crystals, our DFT code's and VASP's mean charges of an element differed by 0.01 e in the median, and by about 0.3 e at most, in perchlorates, where our DFT code's match a calculation with all the electrons."}, "notes": ["A Bader charge is not an oxidation state: in a salt it's usually smaller, and in an alloy it also counts how the atoms share the space.", "Our own script averages the atoms' charges, and gives any maximum of the density on a bond between two like atoms of a non-metal or metalloid to those atoms.", "The remaining notes are on the crystal's structure and ground state.", "In our tests on oxides of divalent Mn or Ni, the gap in r²SCAN with a U was mostly too narrow, by up to 1.8 eV.", "r²SCAN+U can choose the wrong magnetic order, or give one to a crystal that really has none."], "values": {"mean_charges_e": {"Ni": 1.44, "Se": 2.97, "O": -1.1}, "mean_basin_volumes_Å3": {"Ni": 9.2, "Se": 7.9, "O": 12.8}}, "structure": {"cell": {"a": 5.84, "b": 4.914, "c": 4.773}, "sites": [["Ni", "2a", 0, 0.0447, 0], ["Se", "2a", 0, 0.6516, 0.4249], ["O", "2a", 0, 0.3392, 0.319], ["O", "2a", 0, 0.685, 0.7644], ["O", "4b", 0.2183, 0.8251, 0.2802]], "relaxed_in": "r²SCAN+U (U = 2.4 eV on Ni)", "starting_structure": "a calculated one from the Alexandria database"}, "ground_state": {"method": "r²SCAN+U", "program": "our DFT code", "energy_above_hull_meV_per_atom": 56, "magnetic_order": "antiferromagnetic"}, "notes_on_the_results": {"notes": ["The remaining notes are on the crystal's structure and ground state.", "The crystal lies 56 meV per atom above another structure of this formula, a measured one (COD 1537319) in space group Cmcm."]}, "run_times": {"this_property": ["Our DFT code, r²SCAN+U single point with Bader charges (24 atoms, 128 k-points, spin-polarised): 57 s on 16 vCPUs (Intel Xeon)."]}}